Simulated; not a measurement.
{"formula": "Rb2CuVS4", "space_group": "Fddd", "property": "relaxed structure and ground state", "method": {"name": "PBE", "program": "VASP 6.6.1", "in_general": "The crystal is relaxed with density functional theory in VASP, a plane-wave PAW code, using PBE, a GGA functional, with spin. DFT starts from a learned potential's guess (PET-MAD or PET-OMat) where that lies near the starting structure, and from the starting structure too where the guess goes far. A few collinear magnetic orders are tried wherever a moment survives, and the relaxation keeps the starting symmetry unless such an order lowers it. All this is at 0 K, for perfectly ordered crystals, without zero-point energy, spin–orbit coupling, a Hubbard U or long-range dispersion forces. VASP gives the energies, forces and stresses, and our own optimiser moves the atoms and the cell, with the stress corrected for the finite cutoff."}, "structure": {"origin_choice": 2, "cell": {"a": 5.454, "b": 13.666, "c": 24.021}, "sites": [["Rb", "16g", 0.125, 0.125, 0.4476], ["Cu", "8a", 0.125, 0.125, 0.125], ["V", "8b", 0.125, 0.125, 0.625], ["S", "32h", 0.1057, 0.2824, 0.9271]], "relaxed_in": "PBE", "starting_structure": "a measured one from the Crystallography Open Database", "before_relaxation": {"space_group": "Fddd", "origin_choice": 2, "cell": {"a": 5.448, "b": 13.31, "c": 23.431}, "sites": [["Rb", "16g", 0.125, 0.125, 0.4469], ["Cu", "8a", 0.125, 0.125, 0.125], ["V", "8b", 0.125, 0.125, 0.625], ["S", "32h", 0.105, 0.2802, 0.9284]]}}, "values": {"volume_Å3_per_atom": 27.97, "density_g_per_cm3": 3.07, "formation_energy_eV_per_atom": -1.046, "band_gap_eV": 1.24, "least_direct_gap_eV": 1.52, "magnetic_order": "none"}, "measured": ["Measured at 293 K: a = 5.448 Å, b = 13.310 Å and c = 23.431 Å (Rumpf et al., European Journal of Solid State and Inorganic Chemistry 34, 1187, 1997; COD 4030899). The relaxed volume is 5.4% larger. In the measured cell, the relaxed fractional coordinates put every atom within 0.05 Å of its measured place."], "notes_on_the_results": {"notes": ["Relaxed Rb₂CuVS₄: space group Fddd, 16 atoms in the primitive cell, 27.97 Å³ per atom, 3.07 g/cm³", "Neighbours: Rb has 8 S at 3.43 to 3.69 Å. Cu has 4 S at 2.31 Å and 2 V at 2.73 Å [CuS₄ tetrahedron, angles 101 to 114°]. V has 4 S at 2.18 Å and 2 Cu at 2.73 Å [VS₄ tetrahedron]. S has 1 V at 2.18 Å, 1 Cu at 2.31 Å (V–S–Cu 75°) and 4 Rb at 3.43 to 3.69 Å.", "Formation energy: −1.046 eV per atom, from bcc Rb (space group Im-3m), fcc Cu (space group Fm-3m), bcc V (space group Im-3m) and orthorhombic S₈ (space group Fddd).", "Magnetism: no moments survive from a start with parallel spins.", "Band gap (PBE): 1.24 eV, indirect, from a point near k = (0.49, 0, 0) to Γ. The least direct gap is 1.52 eV, at a point near k = (0.44, 0, 0). Here k is in the reciprocal axes of the conventional cell."]}, "run_times": {"this_calculation": ["VASP, PBE single point, 2 runs (16 atoms): 1.8 min (48 k-points) and 4.0 min (15 k-points, spin-polarised, light settings) on 32 vCPUs (AMD EPYC).", "The learned potential PET-OMat, finite-difference Hessian to precondition DFT's relaxation (16 atoms): 11 s on 4 vCPUs (AMD EPYC).", "VASP, PBE relaxation (16 atoms, 15 k-points, 7 steps): 4.2 min on 32 vCPUs (AMD EPYC).", "VASP, PBE single point with band energies (16 atoms, 20 k-points, bands at 100 k-points): 4.1 min on 32 vCPUs (AMD EPYC).", "Together these used 7.5 vCPU-hours."]}}